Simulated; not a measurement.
{"formula": "LaYPd4Al2", "space_group": "P-6m2", "property": "orbital make-up of the electronic states", "method": {"name": "r²SCAN, with Löwdin's projections of the states", "program": "our DFT code", "known_error": "In our tests on 61 crystals, our DFT code and VASP agreed within 0.05 eV on a centre and 1 point on a share nine times in ten, but another choice of orbitals often changes a share by 10 to 60% of itself, and typically moves a centre by 0.1 eV, or by 0.3 for an early metal's d and 0.7 for a metal's p."}, "notes": ["Our DFT code projects the states on free atoms' orbitals, made orthogonal by Löwdin's method, and our own script averages over energy, so counts and shares are approximate.", "A shell's centre is the mean energy of the middle 80% of its filled states, over all its element's atoms, and its marks are the means around their 10% and 90% points. Its count includes its share of the bonds, so a formally empty shell has one too.", "Energies are from the Fermi level, and states are counted down to −12 eV, or −17 for La 5d, Y 4d and Al 3p. A shell may have gaps between its marks, so its centre is a mean and needn't be a level. Weight in a distant band can pull a mark far out, and the centre too.", "Densities of states are of both spins, and are converged to about 5%, except beside narrow peaks and in dips. Those at the Fermi level are averaged over about 0.1 eV, so beside a steep edge they take in its tail.", "The rest of the states lies in shells that aren't named, such as most elements' outer s, or in no orbital, as between the atoms. Most metals' empty p shells aren't projected on, so their neighbours' counts and shares take in part of that weight.", "The d shells of La and Y are wide enough to take in part of the neighbours' states, so their weight in the filled states and at the Fermi level can be too high.", "The f shell of La is empty in the free atom, so its count is mixed in from other states, and its weight in the filled states and at the Fermi level depends much on the projection."], "values": {"filled_shells": {"La 5d": {"electrons_per_atom": 2.0, "centre_eV": -2.43, "lower_mark_eV": -5.5, "upper_mark_eV": -0.3}, "La 4f": {"electrons_per_atom": 0.2, "centre_eV": -2.34, "lower_mark_eV": -4.5, "upper_mark_eV": -0.3}, "Y 4d": {"electrons_per_atom": 1.9, "centre_eV": -2.65, "lower_mark_eV": -5.6, "upper_mark_eV": -0.4}, "Pd 4d": {"electrons_per_atom": 9.3, "centre_eV": -3.53, "lower_mark_eV": -4.8, "upper_mark_eV": -2.3}, "Al 3p": {"electrons_per_atom": 2.1, "centre_eV": -2.9, "lower_mark_eV": -5.1, "upper_mark_eV": -0.4}}, "states_at_the_fermi_level_per_eV_per_atom": 0.46, "mean_states_per_eV_per_atom_in_ranges_from_the_fermi_level": {"−1.5 to 0 eV": 0.43, "−0.3 to 0 eV": 0.46, "0 to 0.3 eV": 0.57, "0 to 1.5 eV": 0.6}, "shares_at_the_fermi_level_percent": {"Al 3p": 33, "La 5d": 18, "Pd 4d": 15, "Y 4d": 13, "La 4f": 2, "the rest": 18}, "states_at_the_fermi_level_per_eV_per_atom_of_its_element": {"La 5d": 0.68, "La 4f": 0.073, "Y 4d": 0.49, "Pd 4d": 0.14, "Al 3p": 0.62}}, "structure": {"cell": {"a": 4.384, "c": 9.485}, "sites": [["La", "1a", 0, 0, 0], ["Y", "1d", "1/3", "2/3", 0.5], ["Pd", "2g", 0, 0, 0.3327], ["Pd", "2h", "1/3", "2/3", 0.1905], ["Al", "2i", "2/3", "1/3", 0.2637]], "relaxed_in": "r²SCAN", "starting_structure": "a calculated one from the Open Quantum Materials Database"}, "ground_state": {"method": "r²SCAN", "program": "our DFT code", "energy_above_hull_meV_per_atom": 7, "magnetic_order": "none"}, "notes_on_the_results": {"notes": ["Within 1.5 eV of the Fermi level the density of states, per eV and atom and averaged over about 0.1 eV, is highest (0.92) at +0.90 eV. It stays above half of that from −0.03 to +1.23 eV. Within 1.5 eV of the Fermi level it is lowest (0.28) at the upper end of that range."]}, "run_times": {"this_property": ["Our DFT code, r²SCAN single point with density of states (8 atoms, 324 k-points, 2,023-point k-mesh for the density of states): 60 s on 4 vCPUs (AMD EPYC)."]}}